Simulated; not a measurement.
{"formula": "GdAg2FeO4", "space_group": "P-3m1", "property": "magnetic ground state among collinear orders", "method": {"name": "r²SCAN+U (U = 2.5 eV on Fe)", "program": "dft", "known_error": "On oxides and halides with a U in our tests, it told rightly whether a magnet has a net moment or is an antiferromagnet in 158 of 184, missed measured ordered moments by 0.3 μB on average, and gave an order to 10 of 11 that really have none. Its competing phases and elements may have used any of our builds. Put on one zero, their energies agreed within 0.13 meV per atom in nine of ten, but about one magnetic run in fifty ended in another state."}, "notes": ["The moments are spins alone, and a site's is that within a sphere whose radius is about 0.4 of its atom's shortest bond.", "A label such as O2 counts that element's sites, in the structure's order.", "In our tests on oxides, the gap in r²SCAN with a U missed measured ones by 0.5 eV on average, and was about as often too wide as too narrow."], "caution": "Some of these results are doubtful; see the notes after them.", "structure": {"cell": {"a": 3.327, "c": 12.442}, "sites": [["Ag", "2d", "1/3", "2/3", 0.2611], ["Gd", "1a", 0, 0, 0], ["Fe", "1b", 0, 0, 0.5], ["O", "2d", "1/3", "2/3", 0.095], ["O", "2d", "1/3", "2/3", 0.4274]], "relaxed_in": "r²SCAN+U (U = 2.5 eV on Fe)", "starting_structure": "a calculated one from the Open Quantum Materials Database"}, "values": {"magnetic_order": "antiferromagnetic", "kind_of_order_is_decided_in_this_method": true, "net_moment_μB_per_formula_unit": 0.0, "site_moments_μB": {"Gd": [6.82, -6.82], "Fe": [4.05, -4.05], "O2": [0.09, -0.09]}, "list_of_orders": [{"order": "the ground state's order (spins opposed in 2/3 of the Fe–Fe pairs at 3.32 Å, 1/3 at 5.76 Å and none of the Fe–Gd pairs at 6.24 Å)", "energy_meV_per_magnetic_atom": -15.6}, {"order": "spins opposed in 2/3 of the Fe–Fe pairs at 3.32 Å, 1/3 at 5.76 Å and half of the Fe–Gd pairs at 6.24 Å", "energy_meV_per_magnetic_atom": -15.5}, {"order": "spins opposed in 2/3 of the Fe–Fe pairs at 3.32 Å, 1/3 at 5.76 Å and all of the Fe–Gd pairs at 6.24 Å", "energy_meV_per_magnetic_atom": -15.4}, {"order": "parallel spins", "energy_meV_per_magnetic_atom": 0}, {"order": "Fe opposed to Gd (spins opposed in none of the Fe–Fe pairs at 3.32 Å, none at 5.76 Å and all of the Fe–Gd pairs at 6.24 Å)", "energy_meV_per_magnetic_atom": 0.1}]}, "ground_state": {"method": "r²SCAN+U", "program": "dft", "energy_above_hull_meV_per_atom": 146}, "notes_on_the_results": {"notes": ["By their coarse meshes of k-points, the list's energies can be several meV off.", "Fe spins are opposed in 2/3 of the Fe–Fe pairs at 3.33 Å. Gd spins are opposed in 2/3 of the Gd–Gd pairs at 3.33 Å. The spins form (110) layers 1.7 Å apart, two up and two down.", "This is the lowest state found from ten collinear starts. The list's distances and energies, per Gd or Fe atom, are from rougher runs with fewer k-points, on the structure relaxed from parallel spins. With the two compared states relaxed and with the full k-points, this state lies 17.0 meV per Gd or Fe atom below parallel spins. The list leaves out further states, from −14.7 up.", "By our own fit to the orders' energies, the Fe–Fe pairs at 3.32 Å favour opposed spins, yet this order has 1/3 of them parallel. So a non-collinear order, which this search leaves out, is likely to be lower.", "In its magnetic order, a distortion shifts atoms by up to 0.02 Å, which is averaged out in the structure that is given."]}}